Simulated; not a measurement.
{"material": "amorphous SiO₂/largely crystalline HfO₂ with an oxide layer of 75% Gd and 25% Ba", "family": "dipole layers between amorphous silica and largely crystalline hafnia", "design": {"dopant": "Ba", "codopant": "Gd", "share": 75}, "added_cations_1e14_per_cm2": {"Ba": 1.81, "Gd": 5.44}, "method": "Learned potentials made this structure. NEP89 quenched the two films, and PET-MAD relaxed them, and then, with every mass set to 25 u, melted the middle of the stack at 5000 K, held it at 3200 K for 4.5 ps, cooled it to 1400 K in 9 ps and then to 100 K, and relaxed it. r²SCAN in VASP at 420 eV (PAW, Γ point, dipole correction) then relaxed it for up to 12 steps, towards 0.12 eV/Å. Atoms tagged 0 stayed where the potentials put them, and those tagged 2 moved as one body. A threshold shift is the vacuum step of a blank, which is the same stack with a layer of HfO₂, less this stack's. The learned potential is poor for open 4f shells, so it melted Y in place of Gd, and only the DFT relaxation tells the two apart. There Gd is trivalent, with its 4f electrons held in the core, so their levels are left out of the gap. Our DFT code has no PAW file of Eu, Gd or Yb with 4f in the core, so VASP calculated these cells. The undoped ones are our DFT code's.", "check_against_measurements": "This method missed its check: for six elements, differences between mean shifts were 0.32 V off, where 0.25 was allowed and predicting no change gives 0.44. That supports a large change's direction, and not its size. The other quantities are unchecked. No measured shift was compared for Ba. Measured with Gd alone, in other stacks: about −0.35 V from a cap of unknown dose, though +0.11 V without the gate's silicon overlayer (Caraveo-Frescas et al., Applied Physics Letters, 2012).", "limits": "There is no silicon channel, gate metal or fixed charge, and the layer was put at the interface by hand. The potentials have no explicit long-range electrostatics. PET-MAD's energies favour large dipoles more than r²SCAN's do, so it probably exaggerates differences between layers. The slab's free faces can set its gap. The melt's height is fixed by an assumed volume for each oxide, which the added thickness mostly repeats.", "note": "This is one small glass. Its step scatters from glass to glass by 0.6 to 1.2 V, depending on the layer, so only the mean of many is a prediction. A state's shares are of its weight inside VASP's PAW spheres, and another division would give other shares.", "zero_of_the_shifts": "The blank only adds HfO₂ to HfO₂, which should shift nothing, yet its vacuum step lies 0.26 ± 0.05 V from that of the stack with no layer, for an unknown cause. So the zero of these shifts is unsure by about that much, and those from the blank were mostly more negative than the measured ones.", "threshold_shift_of_all_cells_V": {"mean": -0.857, "standard_error": 0.074, "cells": 128, "mean_from_the_stack_with_no_layer": -0.592}, "r2SCAN": {"vacuum_step_hafnia_less_silica_eV": -0.31, "slab_gap_eV": 4.205, "highest_filled_state_shares": {"O": 0.95, "Si": 0.0, "Hf": 0.05, "Gd": 0.0, "Ba": 0.0}, "lowest_empty_state_shares": {"O": 0.44, "Si": 0.22, "Hf": 0.06, "Gd": 0.26, "Ba": 0.02}, "threshold_shift_V": -1.308, "largest_force_left_eV_per_angstrom": 0.407, "dopants": {"Ba": {"effective_coordination_number": 5.71, "oxygen_bond_angstrom": 2.712, "share_of_its_oxygens_on_Si": 0.5, "share_of_its_oxygens_on_Hf": 0.43}, "Gd": {"effective_coordination_number": 4.63, "oxygen_bond_angstrom": 2.248, "share_of_its_oxygens_on_Si": 0.41, "share_of_its_oxygens_on_Hf": 0.5}}, "Si_O_Si_bridges": 44, "oxygens_on_one_Si": 8, "O_O_bonds": 0}, "structure_from_the_learned_potentials": {"cell_angstrom": [10.5, 10.5, 30.0], "elements": "O O O O O O Si Si O Si Si O Si Si O O O Si O O O O O Si O Si O O O O O O Si O O Si Si Si O Si O O O O Si O O O Si O O Si Si Si O Si O O O Si O Si O O O Si O O O Si O O O Hf O Hf O O Hf O O O O O Hf Hf O O O O O O Hf O Hf O O O O Hf O O O O O O Hf Hf Hf Hf O O Hf O O O Hf Hf O O O Hf O O O Hf Hf Hf O Hf O O O Hf Hf O O Hf O O O O O Hf O O Gd O O Gd Ba O Gd Ba O Gd O Gd O O Gd O O", "tags": "0100101101011100000011111000011001011101100101010000111000100011111111112112211222121222121121121111222111121211222221222121222221211211121121111111111111111111111", "positions_angstrom": [[6.141, 8.973, 7.706], [10.459, 3.606, 12.413], [9.391, 1.949, 9.465], [10.166, 5.298, 6.659], [1.205, 7.844, 10.232], [6.963, 2.756, 8.818], [8.34, 3.2, 9.578], [8.847, 9.209, 12.618], [1.742, 6.793, 5.887], [4.008, 10.345, 10.811], [8.683, 5.002, 7.266], [8.764, 0.001, 11.569], [8.854, 3.798, 12.548], [2.496, 0.339, 13.31], [5.403, 3.307, 6.86], [3.148, 7.397, 8.064], [1.824, 9.548, 8.389], [3.17, 6.574, 6.66], [3.683, 3.306, 8.838], [4.172, 9.455, 9.455], [5.286, 9.948, 11.754], [8.328, 3.058, 13.892], [9.601, 6.576, 10.866], [3.799, 3.018, 10.428], [4.759, 6.566, 11.369], [0.199, 6.823, 6.41], [8.494, 9.266, 6.982], [4.538, 7.1, 5.931], [6.724, 8.22, 5.41], [2.435, 3.334, 11.305], [0.736, 6.471, 15.067], [7.877, 6.436, 7.044], [0.592, 8.653, 8.976], [5.742, 6.175, 15.174], [10.077, 9.801, 9.459], [9.01, 0.375, 9.981], [0.395, 7.337, 11.508], [7.086, 2.186, 14.569], [7.638, 0.006, 9.22], [8.172, 6.45, 11.596], [5.868, 3.111, 15.056], [3.407, 5.007, 6.911], [8.854, 4.558, 8.839], [1.292, 6.364, 12.413], [5.357, 8.448, 6.349], [8.456, 5.379, 12.838], [4.016, 9.436, 6.691], [1.97, 9.909, 14.503], [8.147, 7.855, 6.2], [7.968, 3.675, 6.58], [6.979, 1.038, 6.872], [7.304, 10.127, 7.693], [1.524, 3.225, 12.642], [5.46, 5.496, 10.41], [4.109, 1.437, 10.539], [4.506, 4.257, 7.827], [0.11, 7.644, 7.812], [5.345, 5.358, 8.74], [5.461, 9.276, 14.256], [3.329, 9.028, 8.139], [9.567, 7.525, 5.432], [6.842, 2.643, 7.208], [8.13, 3.358, 11.183], [7.634, 1.385, 15.851], [7.769, 7.92, 12.226], [5.4, 0.042, 13.272], [4.985, 3.998, 10.971], [2.687, 10.143, 11.807], [7.065, 5.819, 10.632], [1.762, 5.985, 13.916], [10.33, 8.556, 12.402], [2.05, 4.311, 13.806], [10.353, 3.544, 24.588], [3.297, 9.247, 19.207], [10.366, 7.822, 20.667], [10.351, 10.235, 23.062], [5.102, 9.116, 22.775], [6.891, 5.258, 20.973], [5.16, 6.702, 20.493], [5.101, 6.394, 22.576], [5.102, 3.865, 22.766], [6.85, 3.545, 24.585], [3.348, 2.576, 20.629], [8.601, 9.12, 22.77], [5.053, 1.51, 20.46], [6.852, 4.983, 23.056], [10.354, 6.351, 24.528], [10.349, 1.101, 24.539], [5.038, 0.173, 18.953], [1.601, 9.115, 22.771], [6.892, 0.03, 20.884], [3.512, 5.255, 20.686], [1.601, 7.642, 24.159], [3.686, 5.246, 17.239], [3.301, 4.162, 18.955], [8.602, 3.87, 22.774], [8.469, 2.872, 18.95], [1.523, 8.13, 18.785], [8.633, 5.36, 18.812], [6.89, 9.257, 19.226], [5.109, 1.144, 22.578], [8.602, 6.397, 22.573], [3.349, 8.791, 24.59], [6.926, 7.795, 20.704], [3.273, 7.775, 20.649], [1.67, 0.248, 18.791], [6.874, 4.051, 19.364], [1.602, 2.396, 24.164], [8.659, 6.682, 20.418], [5.101, 7.644, 24.162], [8.66, 8.126, 18.875], [5.714, 5.719, 18.779], [10.354, 4.981, 23.056], [3.352, 6.348, 24.532], [1.606, 6.392, 22.574], [10.35, 8.792, 24.587], [3.352, 10.229, 23.061], [10.331, 9.311, 19.141], [6.851, 6.351, 24.531], [6.852, 8.793, 24.588], [8.603, 1.15, 22.579], [1.655, 1.457, 20.464], [1.604, 3.863, 22.77], [10.488, 9.62, 16.954], [3.353, 3.542, 24.587], [3.353, 4.981, 23.057], [8.601, 7.647, 24.158], [5.103, 2.397, 24.161], [3.354, 1.1, 24.531], [8.562, 1.423, 20.418], [1.598, 1.143, 22.581], [5.079, 8.179, 19.081], [3.496, 8.794, 17.076], [6.852, 10.235, 23.063], [10.304, 4.001, 19.114], [10.346, 0.01, 20.827], [10.284, 5.266, 20.907], [8.602, 2.397, 24.165], [3.289, 0.009, 20.905], [8.551, 0.134, 18.796], [6.856, 1.102, 24.539], [10.37, 2.523, 20.56], [6.797, 2.555, 20.779], [1.538, 6.687, 20.42], [8.64, 9.534, 14.148], [3.03, 2.538, 16.268], [5.123, 7.146, 17.058], [3.225, 6.551, 14.307], [1.464, 5.336, 18.959], [1.609, 8.423, 16.076], [4.888, 0.682, 16.458], [1.591, 1.717, 13.237], [5.164, 7.282, 13.405], [8.95, 5.202, 15.938], [1.688, 2.847, 18.823], [8.405, 9.93, 16.248], [4.024, 0.874, 13.651], [4.063, 4.302, 15.368], [6.586, 1.121, 13.427], [5.134, 3.057, 18.848], [1.211, 1.833, 16.965], [10.36, 3.522, 17.076], [6.683, 8.97, 17.146]]}, "structure_after_r2SCAN": {"cell_angstrom": [10.5, 10.5, 30.0], "elements": "O O O O O O Si Si O Si Si O Si Si O O O Si O O O O O Si O Si O O O O O O Si O O Si Si Si O Si O O O O Si O O O Si O O Si Si Si O Si O O O Si O Si O O O Si O O O Si O O O Hf O Hf O O Hf O O O O O Hf Hf O O O O O O Hf O Hf O O O O Hf O O O O O O Hf Hf Hf Hf O O Hf O O O Hf Hf O O O Hf O O O Hf Hf Hf O Hf O O O Hf Hf O O Hf O O O O O Hf O O Gd O O Gd Ba O Gd Ba O Gd O Gd O O Gd O O", "tags": "0100101101011100000011111000011001011101100101010000111000100011111111112112211222121222121121121111222111121211222221222121222221211211121121111111111111111111111", "positions_angstrom": [[6.141, 8.973, 7.706], [10.588, 3.676, 12.217], [9.391, 1.949, 9.465], [10.166, 5.298, 6.659], [1.257, 7.84, 10.19], [6.963, 2.756, 8.818], [8.344, 3.199, 9.57], [8.9, 9.228, 12.555], [1.742, 6.793, 5.887], [4.073, 10.372, 10.786], [8.683, 5.002, 7.266], [8.791, 0.026, 11.54], [8.999, 3.846, 12.455], [2.661, 0.499, 13.291], [5.403, 3.307, 6.86], [3.148, 7.397, 8.064], [1.824, 9.548, 8.389], [3.17, 6.574, 6.66], [3.683, 3.306, 8.838], [4.172, 9.455, 9.455], [5.377, 9.956, 11.695], [8.607, 3.06, 13.803], [9.58, 6.653, 10.751], [3.898, 3.008, 10.408], [4.669, 6.602, 11.237], [0.199, 6.823, 6.41], [8.494, 9.266, 6.982], [4.538, 7.1, 5.931], [6.724, 8.22, 5.41], [2.542, 3.309, 11.258], [0.766, 6.478, 14.956], [7.877, 6.436, 7.044], [0.592, 8.653, 8.976], [5.843, 6.27, 14.748], [10.077, 9.801, 9.459], [9.018, 0.384, 9.967], [0.404, 7.332, 11.434], [7.3, 2.26, 14.42], [7.638, 0.006, 9.22], [8.195, 6.487, 11.567], [6.15, 3.283, 14.84], [3.407, 5.007, 6.911], [8.854, 4.558, 8.839], [1.272, 6.32, 12.305], [5.357, 8.448, 6.349], [8.606, 5.415, 12.769], [4.016, 9.436, 6.691], [2.229, 10.141, 14.56], [8.147, 7.855, 6.2], [7.968, 3.675, 6.58], [6.979, 1.038, 6.872], [7.304, 10.127, 7.693], [1.62, 3.298, 12.573], [5.452, 5.516, 10.391], [4.253, 1.442, 10.469], [4.506, 4.257, 7.827], [0.11, 7.644, 7.812], [5.345, 5.358, 8.74], [5.563, 9.483, 14.199], [3.329, 9.028, 8.139], [9.567, 7.525, 5.432], [6.842, 2.643, 7.208], [8.161, 3.4, 11.16], [7.751, 1.445, 15.72], [7.802, 7.959, 12.186], [5.553, 0.194, 13.158], [5.069, 3.999, 10.953], [2.772, 10.227, 11.811], [7.04, 5.856, 10.671], [1.804, 6.055, 13.809], [10.372, 8.556, 12.335], [2.158, 4.398, 13.7], [10.731, 3.55, 24.19], [3.661, 9.232, 18.917], [10.749, 7.793, 20.309], [10.729, 10.24, 22.665], [5.48, 9.122, 22.378], [7.261, 5.238, 20.592], [5.54, 6.645, 20.115], [5.479, 6.4, 22.178], [5.48, 3.87, 22.368], [7.228, 3.551, 24.188], [3.691, 2.567, 20.231], [8.979, 9.125, 22.372], [5.414, 1.53, 20.115], [7.229, 4.989, 22.658], [10.732, 6.356, 24.13], [10.727, 1.107, 24.142], [5.414, 0.143, 18.679], [1.978, 9.12, 22.373], [7.26, 0.038, 20.545], [3.899, 5.23, 20.275], [1.979, 7.648, 23.762], [4.044, 5.27, 16.984], [3.598, 4.08, 18.586], [8.98, 3.875, 22.376], [8.824, 2.85, 18.584], [1.871, 8.087, 18.409], [9.018, 5.332, 18.451], [7.236, 9.22, 18.964], [5.487, 1.149, 22.181], [8.979, 6.402, 22.176], [3.726, 8.796, 24.192], [7.31, 7.756, 20.369], [3.608, 7.738, 20.295], [2.071, 0.201, 18.473], [7.233, 4.037, 18.992], [1.979, 2.401, 23.767], [9.037, 6.657, 20.049], [5.479, 7.649, 23.765], [9.031, 8.118, 18.543], [6.203, 5.754, 18.378], [10.732, 4.987, 22.659], [3.73, 6.353, 24.134], [1.984, 6.397, 22.176], [10.728, 8.797, 24.189], [3.729, 10.234, 22.664], [10.694, 9.289, 18.846], [7.229, 6.357, 24.133], [7.23, 8.798, 24.191], [8.98, 1.155, 22.181], [2.003, 1.437, 20.103], [1.981, 3.868, 22.372], [10.841, 9.688, 16.743], [3.731, 3.548, 24.189], [3.73, 4.986, 22.659], [8.979, 7.652, 23.76], [5.481, 2.403, 23.763], [3.732, 1.106, 24.133], [8.914, 1.434, 20.069], [1.976, 1.148, 22.184], [5.438, 8.181, 18.823], [3.858, 8.848, 16.836], [7.23, 10.24, 22.666], [10.666, 3.957, 18.749], [10.736, 0.012, 20.479], [10.661, 5.253, 20.52], [8.98, 2.402, 23.767], [3.661, 0.02, 20.558], [8.907, 0.111, 18.509], [7.234, 1.108, 24.141], [10.713, 2.505, 20.204], [7.164, 2.555, 20.41], [1.908, 6.646, 20.039], [8.723, 9.583, 14.062], [3.338, 2.598, 16.048], [5.447, 7.213, 16.745], [3.209, 6.78, 14.153], [1.826, 5.276, 18.595], [1.913, 8.354, 15.954], [5.15, 0.762, 16.289], [1.67, 1.82, 13.246], [5.161, 7.53, 13.178], [9.082, 5.211, 15.794], [1.984, 2.787, 18.475], [8.716, 10.045, 16.147], [4.197, 1.104, 13.44], [4.267, 4.376, 15.054], [6.768, 1.243, 13.242], [5.493, 3.053, 18.493], [1.494, 1.728, 16.586], [10.692, 3.498, 16.715], [7.016, 8.946, 16.911]]}, "run_times": ["melt and quench of 2 cells with the learned potential PET-MAD, 64 runs (163 atoms): 2,073 to 5,103 s each on 4 vCPUs (AMD EPYC, Intel Xeon).", "r²SCAN relaxation in VASP, 128 runs (163 atoms): 1,079 to 4,768 s each on 16 vCPUs (AMD EPYC, Intel Xeon).", "HSE06 single point in VASP, 4 runs (163 atoms): 1,829 to 2,457 s each on 16 vCPUs (AMD EPYC, Intel Xeon)."]}